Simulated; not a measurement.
{"material": "amorphous Si₀.₉Al₀.₁O₁.₁₉N₀.₅₁ on GaN", "family": "amorphous insulators on GaN and silicon carbide", "design": {"channel": "GaN", "host": "Si", "guest": "Al", "share": 0.1, "nitrogen": 0.3}, "what": "one periodic stack of amorphous Si₀.₉Al₀.₁O₁.₁₉N₀.₅₁ and GaN(0001), with two interfaces", "formula": "Al5Ga120H18N147O62Si43", "method": "Quenched from the melt with the learned potential PET-MAD, and partly relaxed in r²SCAN with the channel's inner planes held. The barriers use this stack's line-up, HSE06 edges for the channel, and dielectric-dependent PBE0 edges for the vibrating glass. The channel is two mirrored halves, whose backs are capped with hydrogen and face each other across a gap.", "check_against_measurements": {"summary": "Barriers for holes were compared with 18 photoemission values from three groups, mostly of simple oxides on GaN. A change of insulator within one group's values was 0.63 eV off, against 1.03 eV for predicting no change, but among the metal oxides alone it was hardly better than predicting no change. Barriers for electrons failed the same check (1.6 eV off, no better than no change), and oxynitrides, the interface's own dipole and the other properties are unchecked.", "properties": {"barrier for holes": {"bar": "missed, with an error in a change of 0.63 eV, where 0.5 was allowed and predicting no change gives 1.03", "least_change_taken_as_resolved": "0.65 eV"}}, "failed": {"barrier for electrons": "an error in a change of 1.63 eV, against a bar of 0.50 and 1.60 for predicting no change"}}, "known_limit": "Against 12 measured cases on GaN and SiC, ten of this method's conduction edges were within about 0.8 eV, as often high as low. MgO's was about 3 eV too low, and that of an oxide of Al and Ti 1.5 eV too high. So a change in the barrier for electrons between insulators was no better than predicting none.", "caveats": ["By our own rule, a cell is partly crystallised if its cations' strongest Bragg peak is over half a perfect crystal's. Glassy ones have 0.15 to 0.4 of it, and some lie between.", "The hybrid's gaps of these glasses can miss those of real films by about 2 eV either way. Silica's is 9.9 eV against a measured 8.9 (Afanas'ev and Stesmans, 2000), and MgO's barriers on GaN are 2.3 eV for holes and 0.1 for electrons, against a measured 1.2 and 2.8 (Supardan and colleagues, 2019)."], "against_photoemission": "This very pair wasn't compared. In the check's SiO₂ on GaN, the barrier for holes is within 0.1 eV of the median of 2 series of measurements (whose values span 1.2 eV). Nitrogen moves the valence edge, and this design may miss by another amount.", "quench_ps": 13.8, "partly_crystallised": false, "strongest_bragg_peak_of_the_cations": 0.206, "barriers_ev": {"electrons": 2.691, "holes": 1.264}, "r2scan_gap_at_one_k_point_ev": 0.836, "largest_force_left_ev_angstrom": 0.109, "structure_from_learned_potential": {"lattice_angstrom": [[9.567, 5.524, 0.0], [-9.567, 5.524, 0.0], [0.0, 0.0, 47.102]], "sites_fractional": [["Ga", 0.009, 0.497, 0.5986], ["Ga", 0.1742, 0.8436, 0.5959], ["Ga", 0.004, 0.0005, 0.595], ["Ga", 0.166, 0.3366, 0.596], ["Ga", 0.3336, 0.6675, 0.5982], ["Ga", 0.3365, 0.1721, 0.5933], ["Ga", 0.5011, 0.4963, 0.5952], ["Ga", 0.6671, 0.8289, 0.5941], ["Ga", 0.5024, 0.0034, 0.5986], ["Ga", 0.657, 0.3167, 0.5974], ["Ga", 0.835, 0.6628, 0.5914], ["Ga", 0.8321, 0.1601, 0.5927], ["N", 0.1682, 0.6678, 0.5834], ["N", 0.3409, 0.0052, 0.581], ["N", 0.1651, 0.1713, 0.5807], ["N", 0.3371, 0.504, 0.5827], ["N", 0.4985, 0.8299, 0.5824], ["N", 0.5061, 0.3352, 0.5807], ["N", 0.6688, 0.6631, 0.582], ["N", 0.836, 0.9963, 0.5813], ["N", 0.6682, 0.1613, 0.5811], ["N", 0.8327, 0.4922, 0.5853], ["N", 0.0009, 0.8295, 0.5815], ["N", 0.9948, 0.3298, 0.5815], ["Ga", 0.1674, 0.6668, 0.5415], ["Ga", 0.3354, 0.0008, 0.5404], ["Ga", 0.1665, 0.168, 0.5401], ["Ga", 0.3337, 0.5012, 0.5411], ["Ga", 0.4984, 0.8328, 0.5412], ["Ga", 0.501, 0.3335, 0.5401], ["Ga", 0.6659, 0.666, 0.54], ["Ga", 0.8341, 0.9997, 0.54], ["Ga", 0.6657, 0.1653, 0.5403], ["Ga", 0.8332, 0.497, 0.5414], ["Ga", 0.0014, 0.8338, 0.54], ["Ga", 0.9997, 0.3333, 0.5404], ["N", 0.0, 0.5, 0.5269], ["N", 0.1667, 0.8333, 0.5269], ["N", 0.0, 0.0, 0.5269], ["N", 0.1667, 0.3333, 0.5269], ["N", 0.3333, 0.6667, 0.5269], ["N", 0.3333, 0.1667, 0.5269], ["N", 0.5, 0.5, 0.5269], ["N", 0.6667, 0.8333, 0.5269], ["N", 0.5, 0.0, 0.5269], ["N", 0.6667, 0.3333, 0.5269], ["N", 0.8333, 0.6667, 0.5269], ["N", 0.8333, 0.1667, 0.5269], ["Ga", 0.0, 0.5, 0.4854], ["Ga", 0.1667, 0.8333, 0.4854], ["Ga", 0.0, 0.0, 0.4854], ["Ga", 0.1667, 0.3333, 0.4854], ["Ga", 0.3333, 0.6667, 0.4854], ["Ga", 0.3333, 0.1667, 0.4854], ["Ga", 0.5, 0.5, 0.4854], ["Ga", 0.6667, 0.8333, 0.4854], ["Ga", 0.5, 0.0, 0.4854], ["Ga", 0.6667, 0.3333, 0.4854], ["Ga", 0.8333, 0.6667, 0.4854], ["Ga", 0.8333, 0.1667, 0.4854], ["N", 0.1667, 0.6667, 0.4718], ["N", 0.3333, 1.0, 0.4718], ["N", 0.1667, 0.1667, 0.4718], ["N", 0.3333, 0.5, 0.4718], ["N", 0.5, 0.8333, 0.4718], ["N", 0.5, 0.3333, 0.4718], ["N", 0.6667, 0.6667, 0.4718], ["N", 0.8333, 1.0, 0.4718], ["N", 0.6667, 0.1667, 0.4718], ["N", 0.8333, 0.5, 0.4718], ["N", 0.0, 0.8333, 0.4718], ["N", 1.0, 0.3333, 0.4718], ["Ga", 0.1667, 0.6667, 0.4303], ["Ga", 0.3333, 1.0, 0.4303], ["Ga", 0.1667, 0.1667, 0.4303], ["Ga", 0.3333, 0.5, 0.4303], ["Ga", 0.5, 0.8333, 0.4303], ["Ga", 0.5, 0.3333, 0.4303], ["Ga", 0.6667, 0.6667, 0.4303], ["Ga", 0.8333, 1.0, 0.4303], ["Ga", 0.6667, 0.1667, 0.4303], ["Ga", 0.8333, 0.5, 0.4303], ["Ga", 0.0, 0.8333, 0.4303], ["Ga", 1.0, 0.3333, 0.4303], ["N", 0.0, 0.5, 0.4167], ["N", 0.1667, 0.8333, 0.4167], ["N", 0.0, 0.0, 0.4167], ["N", 0.1667, 0.3333, 0.4167], ["N", 0.3333, 0.6667, 0.4167], ["N", 0.3333, 0.1667, 0.4167], ["N", 0.5, 0.5, 0.4167], ["N", 0.6667, 0.8333, 0.4167], ["N", 0.5, 0.0, 0.4167], ["N", 0.6667, 0.3333, 0.4167], ["N", 0.8333, 0.6667, 0.4167], ["N", 0.8333, 0.1667, 0.4167], ["Ga", 0.0, 0.5, 0.3751], ["Ga", 0.1667, 0.8333, 0.3751], ["Ga", 0.0, 0.0, 0.3751], ["Ga", 0.1667, 0.3333, 0.3751], ["Ga", 0.3333, 0.6667, 0.3751], ["Ga", 0.3333, 0.1667, 0.3751], ["Ga", 0.5, 0.5, 0.3751], ["Ga", 0.6667, 0.8333, 0.3751], ["Ga", 0.5, 0.0, 0.3751], ["Ga", 0.6667, 0.3333, 0.3751], ["Ga", 0.8333, 0.6667, 0.3751], ["Ga", 0.8333, 0.1667, 0.3751], ["N", 0.1667, 0.6667, 0.3615], ["N", 0.3333, 1.0, 0.3615], ["N", 0.1667, 0.1667, 0.3615], ["N", 0.3333, 0.5, 0.3615], ["N", 0.5, 0.8333, 0.3615], ["N", 0.5, 0.3333, 0.3615], ["N", 0.6667, 0.6667, 0.3615], ["N", 0.8333, 1.0, 0.3615], ["N", 0.6667, 0.1667, 0.3615], ["N", 0.8333, 0.5, 0.3615], ["N", 0.0, 0.8333, 0.3615], ["N", 1.0, 0.3333, 0.3615], ["H", 0.3333, 1.0, 0.3399], ["H", 0.1667, 0.1667, 0.3399], ["H", 0.3333, 0.5, 0.3399], ["H", 0.5, 0.8333, 0.3399], ["H", 0.6667, 0.6667, 0.3399], ["H", 0.6667, 0.1667, 0.3399], ["H", 0.8333, 0.5, 0.3399], ["H", 0.0, 0.8333, 0.3399], ["H", 1.0, 0.3333, 0.3399], ["Ga", 0.9887, 0.4891, 0.0021], ["Ga", 0.1679, 0.8376, 0.0067], ["Ga", 0.0029, 0.0066, 0.0017], ["Ga", 0.1734, 0.3385, 0.0038], ["Ga", 0.3331, 0.6685, 0.9986], ["Ga", 0.3355, 0.1772, 0.9985], ["Ga", 0.5067, 0.5086, 0.0], ["Ga", 0.6715, 0.849, 0.9986], ["Ga", 0.5045, 0.0179, 0.9964], ["Ga", 0.6753, 0.3455, 0.9997], ["Ga", 0.8383, 0.6762, 0.0026], ["Ga", 0.8469, 0.1865, 0.9947], ["N", 0.1635, 0.665, 0.011], ["N", 0.335, 0.0069, 0.0124], ["N", 0.1706, 0.1692, 0.0149], ["N", 0.3418, 0.5105, 0.0146], ["N", 0.4977, 0.8433, 0.011], ["N", 0.5015, 0.3393, 0.0137], ["N", 0.6705, 0.6807, 0.0141], ["N", 0.8355, 0.0112, 0.0123], ["N", 0.6736, 0.1748, 0.0115], ["N", 0.8365, 0.5096, 0.0159], ["N", 0.0045, 0.8406, 0.0152], ["N", 0.0076, 0.335, 0.0161], ["Ga", 0.1663, 0.6642, 0.0554], ["Ga", 0.3364, 0.0036, 0.0552], ["Ga", 0.1678, 0.1668, 0.0557], ["Ga", 0.3353, 0.5015, 0.0555], ["Ga", 0.5001, 0.8352, 0.0538], ["Ga", 0.5004, 0.3344, 0.0548], ["Ga", 0.6664, 0.6686, 0.0551], ["Ga", 0.8328, 0.0022, 0.0542], ["Ga", 0.669, 0.1681, 0.0536], ["Ga", 0.8328, 0.5003, 0.0561], ["Ga", 0.9989, 0.834, 0.0566], ["Ga", 0.9996, 0.3315, 0.0561], ["N", 0.0, 0.5, 0.0687], ["N", 0.1667, 0.8333, 0.0687], ["N", 0.0, 0.0, 0.0687], ["N", 0.1667, 0.3333, 0.0687], ["N", 0.3333, 0.6667, 0.0687], ["N", 0.3333, 0.1667, 0.0687], ["N", 0.5, 0.5, 0.0687], ["N", 0.6667, 0.8333, 0.0687], ["N", 0.5, 0.0, 0.0687], ["N", 0.6667, 0.3333, 0.0687], ["N", 0.8333, 0.6667, 0.0687], ["N", 0.8333, 0.1667, 0.0687], ["Ga", 0.0, 0.5, 0.1103], ["Ga", 0.1667, 0.8333, 0.1103], ["Ga", 0.0, 0.0, 0.1103], ["Ga", 0.1667, 0.3333, 0.1103], ["Ga", 0.3333, 0.6667, 0.1103], ["Ga", 0.3333, 0.1667, 0.1103], ["Ga", 0.5, 0.5, 0.1103], ["Ga", 0.6667, 0.8333, 0.1103], ["Ga", 0.5, 0.0, 0.1103], ["Ga", 0.6667, 0.3333, 0.1103], ["Ga", 0.8333, 0.6667, 0.1103], ["Ga", 0.8333, 0.1667, 0.1103], ["N", 0.1667, 0.6667, 0.1239], ["N", 0.3333, 1.0, 0.1239], ["N", 0.1667, 0.1667, 0.1239], ["N", 0.3333, 0.5, 0.1239], ["N", 0.5, 0.8333, 0.1239], ["N", 0.5, 0.3333, 0.1239], ["N", 0.6667, 0.6667, 0.1239], ["N", 0.8333, 1.0, 0.1239], ["N", 0.6667, 0.1667, 0.1239], ["N", 0.8333, 0.5, 0.1239], ["N", 0.0, 0.8333, 0.1239], ["N", 1.0, 0.3333, 0.1239], ["Ga", 0.1667, 0.6667, 0.1654], ["Ga", 0.3333, 1.0, 0.1654], ["Ga", 0.1667, 0.1667, 0.1654], ["Ga", 0.3333, 0.5, 0.1654], ["Ga", 0.5, 0.8333, 0.1654], ["Ga", 0.5, 0.3333, 0.1654], ["Ga", 0.6667, 0.6667, 0.1654], ["Ga", 0.8333, 1.0, 0.1654], ["Ga", 0.6667, 0.1667, 0.1654], ["Ga", 0.8333, 0.5, 0.1654], ["Ga", 0.0, 0.8333, 0.1654], ["Ga", 1.0, 0.3333, 0.1654], ["N", 0.0, 0.5, 0.179], ["N", 0.1667, 0.8333, 0.179], ["N", 0.0, 0.0, 0.179], ["N", 0.1667, 0.3333, 0.179], ["N", 0.3333, 0.6667, 0.179], ["N", 0.3333, 0.1667, 0.179], ["N", 0.5, 0.5, 0.179], ["N", 0.6667, 0.8333, 0.179], ["N", 0.5, 0.0, 0.179], ["N", 0.6667, 0.3333, 0.179], ["N", 0.8333, 0.6667, 0.179], ["N", 0.8333, 0.1667, 0.179], ["Ga", 0.0, 0.5, 0.2206], ["Ga", 0.1667, 0.8333, 0.2206], ["Ga", 0.0, 0.0, 0.2206], ["Ga", 0.1667, 0.3333, 0.2206], ["Ga", 0.3333, 0.6667, 0.2206], ["Ga", 0.3333, 0.1667, 0.2206], ["Ga", 0.5, 0.5, 0.2206], ["Ga", 0.6667, 0.8333, 0.2206], ["Ga", 0.5, 0.0, 0.2206], ["Ga", 0.6667, 0.3333, 0.2206], ["Ga", 0.8333, 0.6667, 0.2206], ["Ga", 0.8333, 0.1667, 0.2206], ["N", 0.1667, 0.6667, 0.2341], ["N", 0.3333, 1.0, 0.2341], ["N", 0.1667, 0.1667, 0.2341], ["N", 0.3333, 0.5, 0.2341], ["N", 0.5, 0.8333, 0.2341], ["N", 0.5, 0.3333, 0.2341], ["N", 0.6667, 0.6667, 0.2341], ["N", 0.8333, 1.0, 0.2341], ["N", 0.6667, 0.1667, 0.2341], ["N", 0.8333, 0.5, 0.2341], ["N", 0.0, 0.8333, 0.2341], ["N", 1.0, 0.3333, 0.2341], ["H", 0.3333, 1.0, 0.2558], ["H", 0.1667, 0.1667, 0.2558], ["H", 0.3333, 0.5, 0.2558], ["H", 0.5, 0.8333, 0.2558], ["H", 0.6667, 0.6667, 0.2558], ["H", 0.6667, 0.1667, 0.2558], ["H", 0.8333, 0.5, 0.2558], ["H", 0.0, 0.8333, 0.2558], ["H", 1.0, 0.3333, 0.2558], ["Si", 0.0498, 0.6875, 0.7019], ["O", 0.3699, 0.8875, 0.8722], ["Si", 0.3976, 0.0454, 0.88], ["O", 0.21, 0.568, 0.7523], ["Si", 0.7077, 0.1726, 0.8888], ["O", 0.8566, 0.3837, 0.6372], ["O", 0.6941, 0.2216, 0.6768], ["N", 0.2157, 0.7717, 0.6868], ["O", 0.245, 0.0995, 0.7753], ["Si", 0.1866, 0.1991, 0.7878], ["N", 0.0243, 0.1478, 0.7713], ["O", 0.0287, 0.0164, 0.8688], ["O", 0.2332, 0.7869, 0.7772], ["O", 0.7124, 0.519, 0.7102], ["O", 0.5667, 0.1949, 0.6293], ["O", 0.496, 0.4761, 0.6335], ["O", 0.5882, 0.7381, 0.823], ["N", 0.0663, 0.9904, 0.7315], ["O", 0.1185, 0.1595, 0.9217], ["N", 0.3218, 0.2477, 0.7263], ["O", 0.9604, 0.2363, 0.8183], ["Si", 0.5104, 0.6887, 0.9522], ["Si", 0.879, 0.3672, 0.759], ["Si", 0.8969, 0.1403, 0.7908], ["N", 0.966, 0.7699, 0.6915], ["Si", 0.9935, 0.0937, 0.7358], ["O", 0.4451, 0.0275, 0.6814], ["Si", 0.9018, 0.5309, 0.6555], ["N", 0.7001, 0.4356, 0.8698], ["N", 0.7787, 0.305, 0.913], ["Si", 0.9714, 0.0585, 0.9377], ["Si", 0.1252, 0.1768, 0.8594], ["O", 0.9156, 0.9762, 0.6837], ["N", 0.6303, 0.8568, 0.9552], ["O", 0.4922, 0.3078, 0.8308], ["O", 0.0822, 0.4559, 0.9285], ["O", 0.3259, 0.501, 0.8222], ["O", 0.0488, 0.627, 0.6377], ["O", 0.5284, 0.2888, 0.9187], ["O", 0.5022, 0.2946, 0.6731], ["N", 0.1883, 0.1855, 0.8245], ["O", 0.2857, 0.3552, 0.7754], ["O", 0.2833, 0.5313, 0.8759], ["N", 0.4113, 0.8196, 0.7311], ["O", 0.0523, 0.6759, 0.7363], ["Si", 0.4225, 0.87, 0.8421], ["Si", 0.3923, 0.3971, 0.7478], ["N", 0.8652, 0.1328, 0.9494], ["O", 0.9851, 0.5037, 0.7783], ["Si", 0.1201, 0.6372, 0.7624], ["N", 0.8479, 0.9526, 0.9132], ["O", 0.3504, 0.0364, 0.9125], ["Al", 0.6262, 0.1223, 0.7992], ["O", 0.0831, 0.2203, 0.7129], ["Si", 0.3748, 0.6555, 0.7438], ["Si", 0.4311, 0.6576, 0.8088], ["Si", 0.3595, 0.4432, 0.8858], ["O", 0.3019, 0.674, 0.6406], ["Si", 0.6981, 0.5533, 0.9517], ["Si", 0.8217, 0.2458, 0.657], ["O", 0.5225, 0.5518, 0.8845], ["Si", 0.2434, 0.0797, 0.7404], ["O", 0.7276, 0.5427, 0.9172], ["Si", 0.0152, 0.41, 0.6993], ["O", 0.4502, 0.6942, 0.776], ["O", 0.005, 0.9878, 0.9636], ["O", 0.0535, 0.2642, 0.8696], ["O", 0.3114, 0.416, 0.9206], ["Si", 0.6838, 0.3808, 0.9049], ["Si", 0.2109, 0.7531, 0.6504], ["Si", 0.9675, 0.3072, 0.8483], ["Si", 0.6607, 0.9514, 0.6463], ["N", 0.2973, 0.2801, 0.8722], ["N", 0.3151, 0.9798, 0.7326], ["Al", 0.9112, 0.3236, 0.9383], ["N", 0.547, 0.4388, 0.7613], ["O", 0.1777, 0.5002, 0.6924], ["Si", 0.3688, 0.9059, 0.7577], ["Si", 0.6613, 0.448, 0.7395], ["N", 0.3295, 0.7131, 0.8291], ["Si", 0.4076, 0.3333, 0.6515], ["O", 0.8226, 0.0074, 0.7301], ["O", 0.7948, 0.1183, 0.6351], ["O", 0.524, 0.9468, 0.6346], ["N", 0.2215, 0.8953, 0.635], ["N", 0.3327, 0.1931, 0.9578], ["O", 0.9473, 0.2777, 0.6777], ["Si", 0.8671, 0.9144, 0.8787], ["Si", 0.3547, 0.9046, 0.7045], ["O", 0.6646, 0.4063, 0.9646], ["Si", 0.7297, 0.9859, 0.9311], ["O", 0.6921, 0.8381, 0.6328], ["O", 0.7696, 0.9446, 0.8566], ["Si", 0.4363, 0.1497, 0.9385], ["N", 0.341, 0.6405, 0.9559], ["N", 0.5502, 0.5652, 0.9589], ["N", 0.2992, 0.3619, 0.6725], ["O", 0.8052, 0.209, 0.7765], ["O", 0.0694, 0.475, 0.8433], ["O", 0.6522, 0.0247, 0.9059], ["Si", 0.5396, 0.1756, 0.664], ["Al", 0.7737, 0.6579, 0.6865], ["Si", 0.338, 0.2176, 0.8422], ["O", 0.7802, 0.9843, 0.8002], ["O", 0.673, 0.9619, 0.6806], ["O", 0.4907, 0.0228, 0.7769], ["O", 0.817, 0.2287, 0.8624], ["N", 0.3151, 0.1863, 0.6317], ["O", 0.8887, 0.3677, 0.9725], ["Al", 0.2389, 0.4803, 0.6594], ["O", 0.3105, 0.0653, 0.8542], ["Si", 0.2391, 0.5493, 0.8442], ["O", 0.6914, 0.2744, 0.8189], ["Si", 0.2219, 0.4782, 0.9429], ["Si", 0.7675, 0.9173, 0.6996], ["Si", 0.6227, 0.3018, 0.8465], ["Si", 0.19, 0.0321, 0.6451], ["Si", 0.682, 0.9072, 0.8275], ["O", 0.0371, 0.9886, 0.632], ["O", 0.9597, 0.3571, 0.7318], ["O", 0.8386, 0.6822, 0.964], ["N", 0.5744, 0.9775, 0.8277], ["Si", 0.2237, 0.2318, 0.6963], ["O", 0.7884, 0.5803, 0.653], ["N", 0.9526, 0.5194, 0.689], ["O", 0.7419, 0.3708, 0.7509], ["Si", 0.2452, 0.2631, 0.9428], ["N", 0.566, 0.163, 0.8717], ["O", 0.695, 0.7506, 0.7], ["O", 0.4019, 0.5355, 0.7313], ["Al", 0.6939, 0.5906, 0.8804], ["O", 0.1387, 0.4098, 0.6288], ["O", 0.8229, 0.7553, 0.8741], ["N", 0.1872, 0.3431, 0.9648], ["N", 0.1857, 0.0666, 0.6809], ["Si", 0.0335, 0.9415, 0.6958], ["O", 0.5045, 0.0846, 0.9597]]}, "structure_after_r2scan": {"lattice_angstrom": [[9.567, 5.524, 0.0], [-9.567, 5.524, 0.0], [0.0, 0.0, 47.102]], "sites_fractional": [["Ga", 0.0037, 0.499, 0.5974], ["Ga", 0.171, 0.84, 0.5958], ["Ga", 0.0017, 0.9983, 0.595], ["Ga", 0.1645, 0.334, 0.5964], ["Ga", 0.3308, 0.6657, 0.5985], ["Ga", 0.3328, 0.1679, 0.594], ["Ga", 0.4974, 0.4923, 0.596], ["Ga", 0.6636, 0.8263, 0.5939], ["Ga", 0.5002, 0.0017, 0.5993], ["Ga", 0.6531, 0.3121, 0.5979], ["Ga", 0.8321, 0.6621, 0.5917], ["Ga", 0.8308, 0.1585, 0.5931], ["N", 0.1658, 0.6663, 0.5829], ["N", 0.3383, 0.0023, 0.5813], ["N", 0.1628, 0.1688, 0.5808], ["N", 0.3348, 0.5019, 0.583], ["N", 0.496, 0.8283, 0.5825], ["N", 0.5029, 0.3314, 0.5812], ["N", 0.6647, 0.6595, 0.5821], ["N", 0.8337, 0.9945, 0.5814], ["N", 0.6668, 0.1593, 0.5813], ["N", 0.8282, 0.4905, 0.5851], ["N", 0.9986, 0.8276, 0.5814], ["N", 0.9938, 0.3303, 0.582], ["Ga", 0.1676, 0.667, 0.5413], ["Ga", 0.3353, 0.0007, 0.5407], ["Ga", 0.1663, 0.1678, 0.5403], ["Ga", 0.3335, 0.5012, 0.5415], ["Ga", 0.4979, 0.8327, 0.5415], ["Ga", 0.5006, 0.3331, 0.5405], ["Ga", 0.6653, 0.6655, 0.5402], ["Ga", 0.8339, 0.9996, 0.5402], ["Ga", 0.6655, 0.165, 0.5406], ["Ga", 0.8324, 0.4969, 0.5414], ["Ga", 0.0011, 0.8335, 0.54], ["Ga", 0.9996, 0.3331, 0.5407], ["N", 0.0, 0.5, 0.5269], ["N", 0.1667, 0.8333, 0.5269], ["N", 0.0, 0.0, 0.5269], ["N", 0.1667, 0.3333, 0.5269], ["N", 0.3333, 0.6667, 0.5269], ["N", 0.3333, 0.1667, 0.5269], ["N", 0.5, 0.5, 0.5269], ["N", 0.6667, 0.8333, 0.5269], ["N", 0.5, 0.0, 0.5269], ["N", 0.6667, 0.3333, 0.5269], ["N", 0.8333, 0.6667, 0.5269], ["N", 0.8333, 0.1667, 0.5269], ["Ga", 0.0, 0.5, 0.4854], ["Ga", 0.1667, 0.8333, 0.4854], ["Ga", 0.0, 0.0, 0.4854], ["Ga", 0.1667, 0.3333, 0.4854], ["Ga", 0.3333, 0.6667, 0.4854], ["Ga", 0.3333, 0.1667, 0.4854], ["Ga", 0.5, 0.5, 0.4854], ["Ga", 0.6667, 0.8333, 0.4854], ["Ga", 0.5, 0.0, 0.4854], ["Ga", 0.6667, 0.3333, 0.4854], ["Ga", 0.8333, 0.6667, 0.4854], ["Ga", 0.8333, 0.1667, 0.4854], ["N", 0.1667, 0.6667, 0.4718], ["N", 0.3333, 1.0, 0.4718], ["N", 0.1667, 0.1667, 0.4718], ["N", 0.3333, 0.5, 0.4718], ["N", 0.5, 0.8333, 0.4718], ["N", 0.5, 0.3333, 0.4718], ["N", 0.6667, 0.6667, 0.4718], ["N", 0.8333, 1.0, 0.4718], ["N", 0.6667, 0.1667, 0.4718], ["N", 0.8333, 0.5, 0.4718], ["N", 0.0, 0.8333, 0.4718], ["N", 1.0, 0.3333, 0.4718], ["Ga", 0.1667, 0.6667, 0.4303], ["Ga", 0.3333, 1.0, 0.4303], ["Ga", 0.1667, 0.1667, 0.4303], ["Ga", 0.3333, 0.5, 0.4303], ["Ga", 0.5, 0.8333, 0.4303], ["Ga", 0.5, 0.3333, 0.4303], ["Ga", 0.6667, 0.6667, 0.4303], ["Ga", 0.8333, 1.0, 0.4303], ["Ga", 0.6667, 0.1667, 0.4303], ["Ga", 0.8333, 0.5, 0.4303], ["Ga", 0.0, 0.8333, 0.4303], ["Ga", 1.0, 0.3333, 0.4303], ["N", 0.0, 0.5, 0.4167], ["N", 0.1667, 0.8333, 0.4167], ["N", 0.0, 0.0, 0.4167], ["N", 0.1667, 0.3333, 0.4167], ["N", 0.3333, 0.6667, 0.4167], ["N", 0.3333, 0.1667, 0.4167], ["N", 0.5, 0.5, 0.4167], ["N", 0.6667, 0.8333, 0.4167], ["N", 0.5, 0.0, 0.4167], ["N", 0.6667, 0.3333, 0.4167], ["N", 0.8333, 0.6667, 0.4167], ["N", 0.8333, 0.1667, 0.4167], ["Ga", 0.0, 0.5, 0.3751], ["Ga", 0.1667, 0.8333, 0.3751], ["Ga", 0.0, 0.0, 0.3751], ["Ga", 0.1667, 0.3333, 0.3751], ["Ga", 0.3333, 0.6667, 0.3751], ["Ga", 0.3333, 0.1667, 0.3751], ["Ga", 0.5, 0.5, 0.3751], ["Ga", 0.6667, 0.8333, 0.3751], ["Ga", 0.5, 0.0, 0.3751], ["Ga", 0.6667, 0.3333, 0.3751], ["Ga", 0.8333, 0.6667, 0.3751], ["Ga", 0.8333, 0.1667, 0.3751], ["N", 0.1667, 0.6667, 0.3615], ["N", 0.3333, 1.0, 0.3615], ["N", 0.1667, 0.1667, 0.3615], ["N", 0.3333, 0.5, 0.3615], ["N", 0.5, 0.8333, 0.3615], ["N", 0.5, 0.3333, 0.3615], ["N", 0.6667, 0.6667, 0.3615], ["N", 0.8333, 1.0, 0.3615], ["N", 0.6667, 0.1667, 0.3615], ["N", 0.8333, 0.5, 0.3615], ["N", 0.0, 0.8333, 0.3615], ["N", 1.0, 0.3333, 0.3615], ["H", 0.3333, 1.0, 0.3399], ["H", 0.1667, 0.1667, 0.3399], ["H", 0.3333, 0.5, 0.3399], ["H", 0.5, 0.8333, 0.3399], ["H", 0.6667, 0.6667, 0.3399], ["H", 0.6667, 0.1667, 0.3399], ["H", 0.8333, 0.5, 0.3399], ["H", 0.0, 0.8333, 0.3399], ["H", 1.0, 0.3333, 0.3399], ["Ga", 0.9866, 0.486, 0.0017], ["Ga", 0.1662, 0.8357, 0.0062], ["Ga", 0.0012, 0.0043, 0.0017], ["Ga", 0.172, 0.3356, 0.0039], ["Ga", 0.332, 0.6661, 0.9982], ["Ga", 0.3337, 0.174, 0.9984], ["Ga", 0.5051, 0.506, 0.9999], ["Ga", 0.6698, 0.8459, 0.9982], ["Ga", 0.5024, 0.0143, 0.9964], ["Ga", 0.6732, 0.3424, 0.9997], ["Ga", 0.8366, 0.6736, 0.0021], ["Ga", 0.8453, 0.184, 0.9944], ["N", 0.1622, 0.663, 0.0108], ["N", 0.3338, 0.0046, 0.0126], ["N", 0.1693, 0.1665, 0.0151], ["N", 0.3408, 0.5086, 0.0145], ["N", 0.4962, 0.8404, 0.0109], ["N", 0.4998, 0.337, 0.0137], ["N", 0.6694, 0.6785, 0.0139], ["N", 0.8337, 0.0087, 0.0122], ["N", 0.6717, 0.172, 0.0115], ["N", 0.835, 0.5072, 0.0158], ["N", 0.0025, 0.838, 0.0151], ["N", 0.0062, 0.3328, 0.0161], ["Ga", 0.1661, 0.6639, 0.0552], ["Ga", 0.3361, 0.0033, 0.0551], ["Ga", 0.1676, 0.1665, 0.0557], ["Ga", 0.3352, 0.5013, 0.0554], ["Ga", 0.4998, 0.8348, 0.0537], ["Ga", 0.5, 0.3342, 0.0547], ["Ga", 0.6663, 0.6684, 0.055], ["Ga", 0.8324, 0.0018, 0.0541], ["Ga", 0.6687, 0.1677, 0.0536], ["Ga", 0.8327, 0.5002, 0.056], ["Ga", 0.9986, 0.8337, 0.0564], ["Ga", 0.9994, 0.3313, 0.0561], ["N", 0.0, 0.5, 0.0687], ["N", 0.1667, 0.8333, 0.0687], ["N", 0.0, 0.0, 0.0687], ["N", 0.1667, 0.3333, 0.0687], ["N", 0.3333, 0.6667, 0.0687], ["N", 0.3333, 0.1667, 0.0687], ["N", 0.5, 0.5, 0.0687], ["N", 0.6667, 0.8333, 0.0687], ["N", 0.5, 0.0, 0.0687], ["N", 0.6667, 0.3333, 0.0687], ["N", 0.8333, 0.6667, 0.0687], ["N", 0.8333, 0.1667, 0.0687], ["Ga", 0.0, 0.5, 0.1103], ["Ga", 0.1667, 0.8333, 0.1103], ["Ga", 0.0, 0.0, 0.1103], ["Ga", 0.1667, 0.3333, 0.1103], ["Ga", 0.3333, 0.6667, 0.1103], ["Ga", 0.3333, 0.1667, 0.1103], ["Ga", 0.5, 0.5, 0.1103], ["Ga", 0.6667, 0.8333, 0.1103], ["Ga", 0.5, 0.0, 0.1103], ["Ga", 0.6667, 0.3333, 0.1103], ["Ga", 0.8333, 0.6667, 0.1103], ["Ga", 0.8333, 0.1667, 0.1103], ["N", 0.1667, 0.6667, 0.1239], ["N", 0.3333, 1.0, 0.1239], ["N", 0.1667, 0.1667, 0.1239], ["N", 0.3333, 0.5, 0.1239], ["N", 0.5, 0.8333, 0.1239], ["N", 0.5, 0.3333, 0.1239], ["N", 0.6667, 0.6667, 0.1239], ["N", 0.8333, 1.0, 0.1239], ["N", 0.6667, 0.1667, 0.1239], ["N", 0.8333, 0.5, 0.1239], ["N", 0.0, 0.8333, 0.1239], ["N", 1.0, 0.3333, 0.1239], ["Ga", 0.1667, 0.6667, 0.1654], ["Ga", 0.3333, 1.0, 0.1654], ["Ga", 0.1667, 0.1667, 0.1654], ["Ga", 0.3333, 0.5, 0.1654], ["Ga", 0.5, 0.8333, 0.1654], ["Ga", 0.5, 0.3333, 0.1654], ["Ga", 0.6667, 0.6667, 0.1654], ["Ga", 0.8333, 1.0, 0.1654], ["Ga", 0.6667, 0.1667, 0.1654], ["Ga", 0.8333, 0.5, 0.1654], ["Ga", 0.0, 0.8333, 0.1654], ["Ga", 1.0, 0.3333, 0.1654], ["N", 0.0, 0.5, 0.179], ["N", 0.1667, 0.8333, 0.179], ["N", 0.0, 0.0, 0.179], ["N", 0.1667, 0.3333, 0.179], ["N", 0.3333, 0.6667, 0.179], ["N", 0.3333, 0.1667, 0.179], ["N", 0.5, 0.5, 0.179], ["N", 0.6667, 0.8333, 0.179], ["N", 0.5, 0.0, 0.179], ["N", 0.6667, 0.3333, 0.179], ["N", 0.8333, 0.6667, 0.179], ["N", 0.8333, 0.1667, 0.179], ["Ga", 0.0, 0.5, 0.2206], ["Ga", 0.1667, 0.8333, 0.2206], ["Ga", 0.0, 0.0, 0.2206], ["Ga", 0.1667, 0.3333, 0.2206], ["Ga", 0.3333, 0.6667, 0.2206], ["Ga", 0.3333, 0.1667, 0.2206], ["Ga", 0.5, 0.5, 0.2206], ["Ga", 0.6667, 0.8333, 0.2206], ["Ga", 0.5, 0.0, 0.2206], ["Ga", 0.6667, 0.3333, 0.2206], ["Ga", 0.8333, 0.6667, 0.2206], ["Ga", 0.8333, 0.1667, 0.2206], ["N", 0.1667, 0.6667, 0.2341], ["N", 0.3333, 1.0, 0.2341], ["N", 0.1667, 0.1667, 0.2341], ["N", 0.3333, 0.5, 0.2341], ["N", 0.5, 0.8333, 0.2341], ["N", 0.5, 0.3333, 0.2341], ["N", 0.6667, 0.6667, 0.2341], ["N", 0.8333, 1.0, 0.2341], ["N", 0.6667, 0.1667, 0.2341], ["N", 0.8333, 0.5, 0.2341], ["N", 0.0, 0.8333, 0.2341], ["N", 1.0, 0.3333, 0.2341], ["H", 0.3333, 1.0, 0.2558], ["H", 0.1667, 0.1667, 0.2558], ["H", 0.3333, 0.5, 0.2558], ["H", 0.5, 0.8333, 0.2558], ["H", 0.6667, 0.6667, 0.2558], ["H", 0.6667, 0.1667, 0.2558], ["H", 0.8333, 0.5, 0.2558], ["H", 0.0, 0.8333, 0.2558], ["H", 1.0, 0.3333, 0.2558], ["Si", 0.0416, 0.6707, 0.7024], ["O", 0.3616, 0.874, 0.8725], ["Si", 0.3905, 0.0325, 0.8798], ["O", 0.2014, 0.5468, 0.7548], ["Si", 0.7017, 0.1625, 0.8888], ["O", 0.845, 0.3692, 0.6376], ["O", 0.6837, 0.2023, 0.677], ["N", 0.2062, 0.7566, 0.6868], ["O", 0.2337, 0.0814, 0.7767], ["Si", 0.1767, 0.1832, 0.7886], ["N", 0.0153, 0.1321, 0.7719], ["O", 0.0264, 0.0025, 0.87], ["O", 0.2197, 0.7662, 0.7783], ["O", 0.7047, 0.503, 0.7121], ["O", 0.5564, 0.1809, 0.6293], ["O", 0.4874, 0.463, 0.6342], ["O", 0.5851, 0.7223, 0.8243], ["N", 0.0579, 0.9747, 0.7324], ["O", 0.1145, 0.1515, 0.9218], ["N", 0.3151, 0.2297, 0.7279], ["O", 0.9492, 0.2157, 0.8191], ["Si", 0.5071, 0.6818, 0.9518], ["Si", 0.8655, 0.3472, 0.7596], ["Si", 0.887, 0.1223, 0.7912], ["N", 0.9572, 0.7534, 0.6927], ["Si", 0.9851, 0.0781, 0.7365], ["O", 0.4345, 0.0106, 0.6823], ["Si", 0.8924, 0.5169, 0.6558], ["N", 0.6938, 0.4235, 0.87], ["N", 0.7707, 0.293, 0.9134], ["Si", 0.9677, 0.0505, 0.9378], ["Si", 0.1187, 0.1633, 0.8603], ["O", 0.9072, 0.9591, 0.6845], ["N", 0.6266, 0.8499, 0.9552], ["O", 0.4859, 0.3003, 0.8315], ["O", 0.0783, 0.4464, 0.9282], ["O", 0.325, 0.486, 0.8234], ["O", 0.0375, 0.6136, 0.6372], ["O", 0.5217, 0.2783, 0.9187], ["O", 0.4957, 0.2786, 0.6733], ["N", 0.1805, 0.1732, 0.8254], ["O", 0.2758, 0.3385, 0.7763], ["O", 0.2757, 0.5178, 0.8765], ["N", 0.3971, 0.7982, 0.7321], ["O", 0.0463, 0.6537, 0.7365], ["Si", 0.4158, 0.8547, 0.8426], ["Si", 0.3847, 0.3806, 0.7491], ["N", 0.8614, 0.125, 0.9493], ["O", 0.9711, 0.4831, 0.7789], ["Si", 0.1092, 0.6157, 0.7635], ["N", 0.8445, 0.9437, 0.9135], ["O", 0.3435, 0.0257, 0.9125], ["Al", 0.6149, 0.1017, 0.7999], ["O", 0.0759, 0.2053, 0.7138], ["Si", 0.3651, 0.636, 0.7452], ["Si", 0.4292, 0.642, 0.8097], ["Si", 0.3546, 0.432, 0.886], ["O", 0.2935, 0.6694, 0.6391], ["Si", 0.6947, 0.5453, 0.9515], ["Si", 0.8134, 0.2329, 0.6574], ["O", 0.5174, 0.5419, 0.8847], ["Si", 0.2339, 0.0617, 0.7419], ["O", 0.7213, 0.5322, 0.9172], ["Si", 0.0043, 0.3936, 0.7], ["O", 0.4466, 0.6774, 0.7768], ["O", 0.0031, 0.9821, 0.9639], ["O", 0.0416, 0.2458, 0.8703], ["O", 0.3069, 0.4069, 0.921], ["Si", 0.6774, 0.3699, 0.905], ["Si", 0.2016, 0.7425, 0.6502], ["Si", 0.9614, 0.293, 0.8484], ["Si", 0.6551, 0.9407, 0.6467], ["N", 0.2909, 0.2687, 0.8727], ["N", 0.3043, 0.9609, 0.7337], ["Al", 0.9067, 0.3161, 0.9381], ["N", 0.5389, 0.426, 0.7632], ["O", 0.1679, 0.4838, 0.6938], ["Si", 0.3552, 0.8845, 0.7588], ["Si", 0.6503, 0.431, 0.7412], ["N", 0.3261, 0.6982, 0.8293], ["Si", 0.4013, 0.3207, 0.6526], ["O", 0.8143, 0.9924, 0.7306], ["O", 0.7884, 0.1073, 0.6353], ["O", 0.5195, 0.9386, 0.6351], ["N", 0.2103, 0.8847, 0.6351], ["N", 0.3277, 0.1837, 0.9579], ["O", 0.9389, 0.2628, 0.6779], ["Si", 0.8641, 0.9025, 0.8793], ["Si", 0.344, 0.8866, 0.7054], ["O", 0.6612, 0.3982, 0.9644], ["Si", 0.7265, 0.9781, 0.931], ["O", 0.6856, 0.8281, 0.6325], ["O", 0.7691, 0.934, 0.8569], ["Si", 0.4297, 0.1389, 0.9383], ["N", 0.3375, 0.6323, 0.9559], ["N", 0.5484, 0.56, 0.9589], ["N", 0.297, 0.3475, 0.6748], ["O", 0.7935, 0.189, 0.777], ["O", 0.0659, 0.4591, 0.8425], ["O", 0.6496, 0.0143, 0.9055], ["Si", 0.5296, 0.1574, 0.6643], ["Al", 0.7644, 0.6408, 0.688], ["Si", 0.3318, 0.2069, 0.8426], ["O", 0.771, 0.9657, 0.8003], ["O", 0.6663, 0.9472, 0.681], ["O", 0.4763, 0.0003, 0.7785], ["O", 0.8117, 0.2265, 0.8626], ["N", 0.3054, 0.1767, 0.6322], ["O", 0.8877, 0.3635, 0.9723], ["Al", 0.2279, 0.4547, 0.6618], ["O", 0.3064, 0.0543, 0.8538], ["Si", 0.2352, 0.5346, 0.8443], ["O", 0.6777, 0.2559, 0.8187], ["Si", 0.2179, 0.4699, 0.9427], ["Si", 0.7591, 0.9014, 0.7003], ["Si", 0.6153, 0.2895, 0.8466], ["Si", 0.18, 0.0217, 0.6455], ["Si", 0.6772, 0.8918, 0.8283], ["O", 0.0286, 0.9811, 0.632], ["O", 0.9463, 0.3382, 0.7322], ["O", 0.8366, 0.6738, 0.9635], ["N", 0.5691, 0.9611, 0.8288], ["Si", 0.2176, 0.2153, 0.698], ["O", 0.779, 0.5665, 0.6541], ["N", 0.9439, 0.5033, 0.689], ["O", 0.7262, 0.3467, 0.7514], ["Si", 0.2406, 0.2547, 0.943], ["N", 0.5591, 0.1509, 0.8719], ["O", 0.6851, 0.7346, 0.7005], ["O", 0.3922, 0.517, 0.7321], ["Al", 0.6881, 0.5784, 0.8801], ["O", 0.1385, 0.3915, 0.6307], ["O", 0.8191, 0.7432, 0.8748], ["N", 0.1831, 0.3354, 0.9649], ["N", 0.176, 0.0517, 0.6815], ["Si", 0.0255, 0.9254, 0.6968], ["O", 0.4982, 0.0734, 0.9593]]}, "definitions": "The barrier for holes is the channel's valence edge less the insulator's, and that for electrons is the insulator's conduction edge less the channel's. By our own rule, the glass's valence edge passes over one filled level for every 20 anions, which in oxides usually puts it 0.2 to 0.7 eV under the highest, and with nitrogen can put it further. Its conduction edge passes over up to as many empty levels that are spread over fewer than ten atoms.", "run_times": ["r²SCAN and HSE06 on the channel's crystal (4 atoms): 11 s on 16 vCPUs (Intel Xeon).", "melt, quench and vibrations of the glass with PET-MAD, 6 runs (121 atoms): 1,968 to 2,342 s each on 4 vCPUs (AMD EPYC).", "r²SCAN relaxation of the glass in the DFT code, 6 runs (121 atoms): 79 to 375 s each on 16 vCPUs (AMD EPYC, Intel Xeon).", "levels of the glass in the DFT code, once with HSE06 and twice with dielectric-dependent PBE0, 6 runs (121 atoms): 205 to 461 s each on 16 vCPUs (AMD EPYC, Intel Xeon).", "melt and quench of the insulator on the channel with PET-MAD, 10 runs (305 atoms): 994 to 2,190 s each on 16 vCPUs (AMD EPYC, Intel Xeon).", "r²SCAN relaxation of the stack in the DFT code, 10 runs (395 atoms): 376 to 1,124 s each on 16 vCPUs (AMD EPYC, Intel Xeon)."]}